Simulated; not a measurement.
{"formula": "Sr6Ga2RuO12", "space_group": "C2/m", "property": "electronic permittivity and Born charges", "method": {"name": "HSE06 perturbation theory, with the ions held, on the structure from r²SCAN, in its magnetic order and averaged over that order's domains", "program": "dft", "known_error": "In our tests of HSE06 on 15 magnetic insulators, beside four in which it gave no value or didn't finish, the electronic permittivity was typically 6% from the measured one, and no crystal's mean error was much over 10%, except in two compounds of Eu, whose values were 20 and 51% too high, but no tested crystal had a moment on a 4d or 5d metal."}, "notes": ["The indices and the reflectance, at normal incidence, hold well below the gap and above the vibrations, and the polarisability is by Clausius and Mossotti's relation. A single permittivity is a mean over directions, and the single index and the reflectance follow from the mean electronic permittivity. The principal indices are listed lowest first, and the birefringence is their spread.", "Tensors have x along a and y in the plane of a and b, and a Born tensor is that of the atom at its site's listed position, with a row for each direction of the field. An element's sites are numbered in the structure's order.", "The structure's stability wasn't tested in HSE06.", "The remaining notes are on the crystal's structure and ground state.", "r²SCAN can choose the wrong magnetic order, or give one to a crystal that really has none."], "caution": "Some of these results are doubtful; see the notes after them.", "structure": {"cell": {"a": 16.57, "b": 5.521, "c": 6.813, "beta": 113.8}, "sites": [["Sr", "4i", 0.1244, 0, 0.7182], ["Sr", "4i", 0.2196, 0, 0.2877], ["Sr", "4i", 0.4522, 0, 0.7078], ["Ga", "4i", 0.3301, 0, 0.999], ["Ru", "2a", 0, 0, 0], ["O", "4e", 0.25, 0.25, 0], ["O", "4i", 0.0522, 0, 0.3137], ["O", "4i", 0.2855, 0, 0.6819], ["O", "4i", 0.3907, 0, 0.3169], ["O", "8j", 0.0808, 0.2445, 0.9995]], "relaxed_in": "r²SCAN", "starting_structure": "a guess, made by putting other elements into another crystal's structure, and relaxing or resizing it with learned potentials"}, "values": {"electronic_permittivity": 5.51, "refractive_index": 2.35, "principal_refractive_indices": [2.157, 2.407, 2.467], "birefringence": 0.31, "reflectance_below_the_gap": 0.162, "electronic_polarisability_Å3_per_formula_unit": 40.9, "electronic_permittivity_tensor": [[5.79, 0, 0.05], [0, 6.08, 0], [0.05, 0, 4.65]], "born_charges_e": [{"site": "Sr1", "mean": 2.67, "tensor": [[3.04, 0, -0.27], [0, 2.13, 0], [-0.08, 0, 2.85]]}, {"site": "Sr2", "mean": 2.59, "tensor": [[2.99, 0, 0.71], [0, 2.06, 0], [0.13, 0, 2.7]]}, {"site": "Sr3", "mean": 2.28, "tensor": [[1.19, 0, -0.42], [0, 2.96, 0], [-0.04, 0, 2.68]]}, {"site": "Ga", "mean": 3.9, "tensor": [[4.74, 0, -0.01], [0, 4.51, 0], [0.01, 0, 2.45]]}, {"site": "Ru", "mean": 6.63, "tensor": [[5.62, 0, -0.12], [0, 7.06, 0], [-0.06, 0, 7.2]]}, {"site": "O1", "mean": -2.52, "tensor": [[-3.35, 0.89, -0.06], [0.17, -2.56, -0.04], [-0.03, 0, -1.65]]}, {"site": "O2", "mean": -2.43, "tensor": [[-1.49, 0, 0.12], [0, -1.81, 0], [0.01, 0, -3.99]]}, {"site": "O3", "mean": -2.73, "tensor": [[-2.74, 0, -0.64], [0, -2.6, 0], [-0.19, 0, -2.85]]}, {"site": "O4", "mean": -2.65, "tensor": [[-2.51, 0, 0.54], [0, -2.54, 0], [0.16, 0, -2.91]]}, {"site": "O5", "mean": -2.21, "tensor": [[-2.34, -0.96, 0.05], [-1.46, -2.83, 0], [0.03, 0.02, -1.44]]}]}, "ground_state": {"method": "r²SCAN", "program": "dft", "energy_above_hull_meV_per_atom": 17, "magnetic_order": "antiferromagnetic"}, "notes_on_the_results": {"notes": ["Where the gap without exact exchange is narrow or closed, as it is here, HSE06's electronic permittivity can be far off.", "The remaining notes are on the crystal's structure and ground state.", "In its magnetic order, a distortion strains the crystal by up to 0.7% and shifts atoms by up to 0.04 Å, which is averaged out in the structure that is given.", "Without a U, the gap in r²SCAN of a compound with moments on an open d shell can be several times too narrow.", "The ground state leaves out spin–orbit coupling, which is strong on Ru, and can change or remove the moments, and with them the order and any gap."]}, "run_times": {"this_property": ["HSE06 single point (42 atoms, 18 k-points, spin-polarised): 94 s on 16 vCPUs (AMD EPYC).", "HSE06 DFPT permittivity and Born charges with their ground state (42 atoms, 18 k-points, further k-points of its own for the field's response, spin-polarised): 45 min on 32 vCPUs (AMD EPYC).", "Together these used 25 vCPU-hours."]}}